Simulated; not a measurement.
{"formula": "Cu2In2Te3S", "space_group": "C2", "property": "dielectric response", "method": {"name": "r²SCAN perturbation theory for the field, and r²SCAN+rVV10 finite displacements for the vibrations, at 0 K", "program": "dft"}, "notes": ["In our tests on crystals that have gaps under 1.5 eV and no Pb or Bi, the electronic permittivity was up to 40% off.", "Our six compounds of Cu had electronic permittivities 15 to 38% too high.", "The indices and the reflectance, at normal incidence, hold well below the gap and above the vibrations, and the polarisability is by Clausius and Mossotti's relation. A single permittivity is a mean over directions, and the single index and the reflectance follow from the mean electronic permittivity. The principal indices are listed lowest first, and the birefringence is their spread.", "Tensors have x along a and y in the plane of a and b, and a Born tensor is that of the atom at its site's listed position, with a row for each direction of the field. An element's sites are numbered in the structure's order.", "The listed frequencies are harmonic, at Γ and transverse, with each degenerate set given once. Stability away from Γ wasn't calculated.", "The static permittivity is for a cell that keeps its shape, so it leaves out any part from a piezoelectric strain.", "The values leave out spin–orbit coupling.", "The remaining notes are on the crystal's structure and ground state.", "r²SCAN+rVV10 puts Cu's and Ag's filled d levels too high, so such a compound's gap is typically 0.6 to 1.1 eV too narrow, and can close.", "With spin–orbit coupling a gap in r²SCAN+rVV10 is usually too narrow, so it needn't be nearer the real one than the gap without."], "caution": "Some of these results are doubtful; see the notes after them.", "structure": {"cell": {"a": 13.473, "b": 6.014, "c": 6.04, "beta": 116.6}, "sites": [["Cu", "4c", 0.1131, 0, 0.8351], ["In", "4c", 0.1203, 0.4564, 0.3844], ["Te", "2a", 0, 0.759, 0], ["Te", "4c", 0.2492, 0.7257, 0.7884], ["S", "2b", 0, 0.2036, 0.5]], "relaxed_in": "r²SCAN+rVV10", "starting_structure": "a calculated one from the Open Quantum Materials Database"}, "values": {"static_permittivity": 14.0, "electronic_permittivity": 11.3, "ionic_permittivity": 2.69, "refractive_index": 3.37, "principal_refractive_indices": [3.282, 3.366, 3.454], "birefringence": 0.171, "reflectance_below_the_gap": 0.294, "electronic_polarisability_Å3_per_formula_unit": 40.5, "static_permittivity_tensor": [[14.7, 0, -0.1], [0, 13.5, 0], [-0.1, 0, 13.9]], "electronic_permittivity_tensor": [[11.6, 0, -0.5], [0, 11.3, 0], [-0.5, 0, 11.0]], "born_charges_e": [{"site": "Cu", "mean": 0.87, "tensor": [[0.96, 0.18, -0.07], [-0.03, 0.82, 0.18], [0.06, -0.08, 0.82]]}, {"site": "In", "mean": 2.84, "tensor": [[2.89, 0.13, 0.05], [-0.13, 2.77, 0.25], [-0.02, -0.29, 2.87]]}, {"site": "Te1", "mean": -1.61, "tensor": [[-1.15, 0, -0.02], [0, -1.48, 0], [-0.03, 0, -2.2]]}, {"site": "Te2", "mean": -1.67, "tensor": [[-1.6, -0.44, -0.28], [-0.64, -1.76, -0.27], [-0.3, -0.19, -1.63]]}, {"site": "S", "mean": -2.48, "tensor": [[-3.35, 0, 0.64], [0, -2.17, 0], [0.55, 0, -1.94]]}], "infrared_active_frequencies_cm-1": [53, 54, 65, 67, 71, 75, 130, 131, 145, 145, 151, 154, 157, 161, 165, 172, 175, 178, 277, 281, 285], "permittivity_that_each_adds": [0.03, 0.0, 0.0, 0.14, 0.16, 0.01, 0.0, 0.0, 0.14, 0.03, 0.03, 0.19, 0.34, 0.01, 0.37, 0.07, 0.25, 0.2, 0.35, 0.16, 0.2], "other_optical_frequencies_cm-1": [], "highest_polar_longitudinal_frequency_cm-1": 297}, "ground_state": {"method": "r²SCAN+rVV10", "program": "dft", "energy_above_hull_meV_per_atom": 20, "magnetic_order": "none"}, "notes_on_the_results": {"notes": ["The least direct gap is only 0.43 eV in r²SCAN, whose gaps are usually too narrow, so the electronic permittivity and the figures that follow from it may be too large. In our tests r²SCAN's ε∞ was 7% above measurement in GaAs, but 29% in Cu₂O, whose band edge has d states.", "Of the 2.69 that the ions add to the mean permittivity, 0.37 comes from the vibration at 165 cm⁻¹ (kinetic energy 60% Te and 33% In), 0.35 from that at 277 cm⁻¹ (85% S) and 0.34 from that at 157 cm⁻¹ (51% Te and 39% Cu). The lowest vibration that adds 0.1 or more is at 67 cm⁻¹ (39% In, 31% Te and 26% Cu), and adds 0.14. The polar vibrations' mean frequency, weighted by what each adds and taken over inverse squares, is 139 cm⁻¹. That leaves out those under 67 cm⁻¹, which together add only 0.03.", "The lowest optical vibration's kinetic energy is 40% Te, 36% In and 21% Cu, and the highest one's 86% S."], "on_the_method": {"known_error": "In our tests against measurements, in r²SCAN, electronic permittivities over 5, in transition metals' compounds, were typically 16% too high (12 crystals), and static ones under 20 in those compounds were 13% off (10, mostly measured at room temperature)."}}, "run_times": {"this_property": ["r²SCAN+rVV10 finite-difference Γ-point phonons with their ground state (8 atoms, 200 k-points): 3.7 min on 16 vCPUs (AMD EPYC).", "r²SCAN DFPT permittivity and Born charges with their ground state (8 atoms, 200 k-points, further k-points of its own for the field's response): 7 s on one H100 GPU.", "Together these used 59 vCPU-minutes and 7 s of an H100."]}}